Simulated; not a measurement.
{"formula": "Cs2PuO3", "space_group": "Cmc2_1", "property": "Bader charges", "method": {"name": "r²SCAN+U (U = 1 eV on Pu), with Bader's analysis of the density", "program": "our DFT code", "known_error": "In our tests on over 100 crystals, our DFT code's and VASP's mean charges of an element differed by 0.01 e in the median, and by about 0.3 e at most, in perchlorates, where our DFT code's match a calculation with all the electrons."}, "notes": ["A Bader charge is not an oxidation state: in a salt it's usually smaller, and in an alloy it also counts how the atoms share the space.", "Our own script averages the atoms' charges, and gives any maximum of the density on a bond between two like atoms of a non-metal or metalloid to those atoms.", "The values leave out spin–orbit coupling.", "The remaining notes are on the crystal's structure and ground state.", "r²SCAN+U can choose the wrong magnetic order, or give one to a crystal that really has none."], "caution": "The crystal's structure or ground state is in some doubt; see the notes after the results.", "values": {"mean_charges_e": {"Cs": 0.82, "Pu": 2.28, "O": -1.31}, "mean_basin_volumes_Å3": {"Cs": 35.1, "Pu": 19.0, "O": 18.1}}, "structure": {"cell": {"a": 11.597, "b": 7.615, "c": 6.506}, "sites": [["Cs", "8b", 0.1639, 0.1384, 0], ["Pu", "4a", 0, 0.4169, 0.4633], ["O", "4a", 0, 0.1536, 0.4087], ["O", "8b", 0.1197, 0.4841, 0.7239]], "relaxed_in": "r²SCAN+U (U = 1 eV on Pu)", "starting_structure": "a calculated one from the Alexandria database"}, "ground_state": {"method": "r²SCAN+U", "program": "our DFT code", "energy_above_hull_meV_per_atom": 0, "magnetic_order": "antiferromagnetic"}, "notes_on_the_results": {"notes": ["The remaining notes are on the crystal's structure and ground state.", "The ground state's moments on plutonium are the spins alone, without the orbital moments that spin–orbit coupling brings. The real moments on plutonium, and their order, may be quite different, or they may vanish.", "An order of the f orbitals strains the crystal by up to 0.4% and shifts atoms by up to 0.03 Å, which is averaged out in the structure that is given."]}, "run_times": {"this_property": ["Our DFT code, r²SCAN+U single point with Bader charges (24 atoms, 72 k-points, spin-polarised): 2.1 min on 16 vCPUs (Intel Xeon)."]}}